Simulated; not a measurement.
{"formula": "Fe2B", "space_group": "I4/mcm", "property": "dilute substitutional solute", "of": {"solute": "V", "on_the_site_of": "Fe"}, "method": {"name": "r²SCAN supercell, relaxed in a fixed cell and corrected for its strain", "program": "dft", "known_error": "In pure non-magnetic metals, plain r²SCAN missed 22 measured heats of solution by 0.13 eV on average and up to 0.5, 32 changes of volume by 0.6 Å³ and up to 3.8, with transition metals' the worst, and 18 bindings with a vacancy by 0.07 eV and up to 0.2, and all three heats at saturation were 0.3 to 0.7 eV too high; no compound was checked; no magnet was checked in this functional."}, "notes": ["Those differ slightly, which adds to the error of any difference between the runs, and can by itself fail a check.", "One atom of V took the place of one of Fe in a ferromagnetic supercell of 96 atoms that repeats every 10.2 Å, and the atoms were relaxed in the fixed cell.", "No site between the atoms was calculated. Each relaxation kept its starting symmetry, so a lower form with less would have been missed. Zero-point motion and the entropy of vibrations are left out.", "The remaining notes are on the crystal's structure and ground state.", "r²SCAN can give a metal moments that are too large, or that the real one lacks, and can choose the wrong order."], "caution": "The crystal's structure or ground state is in some doubt; see the notes after the results.", "values": {"replaces": "Fe", "heat_of_solution_from_its_element_eV": -0.27, "chemical_potential_of_the_replaced_atom_for_that_heat_from_its_element_eV": -0.19, "heat_of_solution_at_saturation_eV": 1.02, "change_of_volume_Å3_per_solute_atom": 1.0, "solute_moment_μB": -0.5}, "structure": {"cell": {"a": 5.09, "c": 4.238}, "sites": [["Fe", "8h", 0.1675, 0.6675, 0], ["B", "4a", 0, 0, 0.25]], "relaxed_in": "r²SCAN", "starting_structure": "a measured one from the Crystallography Open Database"}, "ground_state": {"method": "r²SCAN", "program": "dft", "energy_above_hull_meV_per_atom": 0, "magnetic_order": "ferromagnetic"}, "notes_on_the_results": {"notes": ["Its heat of solution on Fe is −0.27 eV, counted from bcc V (space group Im-3m), so dissolving it gives off heat. That is for the growth of the host that favours the solute most, with a chemical potential, counted from the element at 0 K, of −0.19 eV for Fe, in equilibrium with solid Fe₃B₂ from OQMD. At saturation the heat on Fe is 1.02 eV, with chemical potentials, counted from the elements at 0 K, of −1.11 eV for V and 0.00 eV for Fe, in equilibrium with elemental Fe and solid VB from the Materials Project. The higher that is, the less dissolves there. The other elements' sites weren't calculated, and may be cheaper.", "Relaxing moves the nearest atoms: 4 B by 0.05 Å outwards on average; 3 Fe by 0.01 Å outwards on average. By the cell's stress and the host's bulk modulus, each atom of V would swell the crystal by 1.0 Å³, or 11% of a mean atom's volume. The V has a moment of 0.50 μB, against the host's. It changes the crystal's net moment by −3.97 μB.", "The remaining notes are on the crystal's structure and ground state.", "Learned potentials relaxed some other structures of this formula and put them higher, and DFT didn't calculate them, so one may still be lower."]}, "run_times": {"this_property": ["Choice of a supercell: 2 s on 16 vCPUs (Intel Xeon).", "r²SCAN single point, 4 runs (spin-polarised): from 48 s (6 atoms, 3,200 k-points) to 2.0 min (96 atoms, 16 k-points) on 16 vCPUs, summing to 4.7 min.", "r²SCAN single point (96 atoms, 200 k-points, spin-polarised): 7.3 min on 32 vCPUs (AMD EPYC).", "r²SCAN relaxation in a fixed cell, 2 runs (96 atoms, 16 k-points, spin-polarised): 1.9 min (4 steps) and 3.3 min (5 steps) on 16 vCPUs (AMD EPYC).", "r²SCAN single point (96 atoms, 16 k-points, spin-polarised): 6.7 min on 16 vCPUs (AMD EPYC).", "Together these used 8.4 vCPU-hours.", "Its runs, timed or not, include those on the perfect crystal, but not any shared ones behind its elements' energies and its competing phases."]}}